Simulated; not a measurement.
{"formula": "Ge2Ta2O7", "space_group": "Cmc2_1", "property": "electric field gradients and quadrupole couplings", "method": {"name": "r²SCAN", "program": "dft", "known_error": "In our tests on 74 crystals, 83 quadrupole couplings of various elements lay typically 10% from the measured ones, and within 25% four times in five, though small ones can be far off."}, "notes": ["The gradients are for atoms at rest. Vzz is the tensor's principal value of largest size. A coupling is the size of eQVzz/h, for the isotope's tabulated quadrupole moment Q (Stone, IAEA, INDC(NDS)-0833, 2021). A site's number counts its element's sites in the structure's order.", "Spin–orbit coupling is left out, which can move the gradients at and beside Ta. In our tests it moved some heavy elements' by next to nothing, and Bi's in Bi₂Se₃ by over half.", "The remaining notes are on the crystal's structure and ground state.", "The gap in r²SCAN is typically 20 to 30% too narrow, by our tests."], "structure": {"cell": {"a": 3.907, "b": 26.117, "c": 5.691}, "sites": [["Ge", "4a", 0, 0.0672, 0], ["Ge", "4a", 0, 0.2116, 0.3516], ["Ta", "4a", 0, 0.3374, 0.4053], ["Ta", "4a", 0, 0.4449, 0.9353], ["O", "4a", 0, 0.0577, 0.3508], ["O", "4a", 0, 0.1495, 0.9347], ["O", "4a", 0, 0.2768, 0.2201], ["O", "4a", 0, 0.2981, 0.6849], ["O", "4a", 0, 0.3863, 0.1219], ["O", "4a", 0, 0.4059, 0.603], ["O", "4a", 0, 0.494, 0.1676]], "relaxed_in": "r²SCAN", "starting_structure": "a calculated one from the Alexandria database"}, "values": {"sites": {"Ge1": {"Vzz_1e21_V_per_m2": -9.61, "asymmetry": 0.56, "isotope": "73Ge", "quadrupole_coupling_size_MHz": 45.5, "highest_NQR_line_MHz": 7.39}, "Ge2": {"Vzz_1e21_V_per_m2": -21.6, "asymmetry": 0.44, "isotope": "73Ge", "quadrupole_coupling_size_MHz": 102, "highest_NQR_line_MHz": 16.8}, "Ta1": {"Vzz_1e21_V_per_m2": -14.2, "asymmetry": 0.7, "isotope": "181Ta", "quadrupole_coupling_size_MHz": 1085, "highest_NQR_line_MHz": 220}, "Ta2": {"Vzz_1e21_V_per_m2": -14.7, "asymmetry": 0.77, "isotope": "181Ta", "quadrupole_coupling_size_MHz": 1124, "highest_NQR_line_MHz": 226}, "O1": {"Vzz_1e21_V_per_m2": -5.07, "asymmetry": 0.01, "Vzz_axis": "at 90° to its shortest bond (to Ta)", "isotope": "17O", "quadrupole_coupling_size_MHz": 3.14, "highest_NQR_line_MHz": 0.941}, "O2": {"Vzz_1e21_V_per_m2": -3.45, "asymmetry": 0.1, "Vzz_axis": "along c", "isotope": "17O", "quadrupole_coupling_size_MHz": 2.13, "highest_NQR_line_MHz": 0.638}, "O3": {"Vzz_1e21_V_per_m2": 4.4, "asymmetry": 0.27, "Vzz_axis": "towards a neighbouring Ge", "isotope": "17O", "quadrupole_coupling_size_MHz": 2.73, "highest_NQR_line_MHz": 0.806}, "O4": {"Vzz_1e21_V_per_m2": 5.62, "asymmetry": 0.37, "Vzz_axis": "along a", "isotope": "17O", "quadrupole_coupling_size_MHz": 3.48, "highest_NQR_line_MHz": 1.02}, "O5": {"Vzz_1e21_V_per_m2": -1.6, "asymmetry": 0.53, "Vzz_axis": "at 73° to its shortest bond (to Ta)", "isotope": "17O", "quadrupole_coupling_size_MHz": 0.988, "highest_NQR_line_MHz": 0.282}, "O6": {"Vzz_1e21_V_per_m2": -3.64, "asymmetry": 0.58, "Vzz_axis": "at 75° to its shortest bond (to Ta)", "isotope": "17O", "quadrupole_coupling_size_MHz": 2.25, "highest_NQR_line_MHz": 0.638}, "O7": {"Vzz_1e21_V_per_m2": -2.29, "asymmetry": 0.2, "Vzz_axis": "at 79° to its shortest bond (to Ta)", "isotope": "17O", "quadrupole_coupling_size_MHz": 1.42, "highest_NQR_line_MHz": 0.421}}}, "ground_state": {"method": "r²SCAN", "program": "dft", "energy_above_hull_meV_per_atom": 160, "magnetic_order": "none"}, "notes_on_the_results": {"notes": ["By Löwdin's projections, O1's p orbital along the axis of Vzz holds 1.75 electrons, and the two across it 1.61 each on average; O3's p orbital along the axis of Vzz holds 1.56 electrons, and the two across it 1.68 each on average; O4's p orbital along the axis of Vzz holds 1.55 electrons, and the two across it 1.68 each on average. These counts move charge from anions to cations, so they compare only between sites with like neighbours, and to about 0.03 electron. In our tests an imbalance of under 0.2 electron followed the gradient poorly."]}, "run_times": {"this_property": ["r²SCAN single point with electric field gradients (22 atoms, 160 k-points): 12 s on 16 vCPUs (AMD EPYC).", "r²SCAN single point (22 atoms, 160 k-points): 19 s on 16 vCPUs (AMD EPYC).", "Together these used 8.3 vCPU-minutes."]}}